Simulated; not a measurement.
{"formula": "HfO2", "crystal": "monoclinic HfO2", "space_group": "P2_1/c", "property": "how much a point defect lowers the lattice thermal conductivity", "of": {"defect": "Er on Hf's site", "site": "4e (0.2237, 0.0417, 0.2922)", "charge": -1, "unpaired_electrons": 0, "guest's_distance_from_that_site_in_r²SCAN_Å": 0.03, "masses_amu": {"Er": 167.3, "Hf": 178.5}, "1e20_per_cm3_as_percent_of_the_atoms": 0.11}, "series": ["Defects on Hf's site in monoclinic HfO2, at a charge of −1, as scatterers of heat", "Er on Hf's site in monoclinic HfO2, at each charge, as a scatterer of heat", "Er on Hf's site in different crystals, at a charge of −1, as a scatterer of heat"], "method": {"programs": "VASP 6.6.1 for the forces, phono3py 4.13 for three-phonon scattering and the Boltzmann equation, FourPhonon 1.3 for four-phonon scattering, and our own scripts for the sum over the three lowest branches, isotope scattering (by Tamura's formula), relaxations, force constants and T-matrix", "steps": ["The defect's spin and starting structure were taken from a separate search of ours in VASP, among several structures. By that search's energies in r²SCAN, set against HSE06's band edges, this is its stable charge for Fermi levels from 0.77 to 5.68 eV above the valence-band top, in a gap of 5.68 eV.", "It was relaxed in r²SCAN in supercells of 72 and 144 sites, and from r²SCAN's structure in HSE06 and in PBEsol in 72, each at that method's own lattice constants, in a uniform background charge. Its distances and stretching constants are given for the large supercell in r²SCAN, and for the small one in the other two.", "In each of those, force constants were calculated for the guest and its first neighbours, and for any far-moved or spin-bearing atoms and their neighbours, by moves of ±0.02 Å, with symmetry used for equivalent atoms. In r²SCAN's small supercell that was done for the nearest 14 atoms, out to about the second neighbours, and every method takes the outer ones' part from there. HSE06 and PBEsol take the change from the small supercell to the large one from r²SCAN. Further out, to about 9 Å, the change in the force constants comes from the defect's strain and the pure crystal's third-order constants.", "Each phonon's rate of scattering is the T-matrix's, which holds to all orders for one defect in an endless crystal (after Mingo and others, 2010). It's averaged over the defect's orientations, multiplied by the concentration, and added to the phonon's other rates. A rate that is given for a frequency is a weighted mean over the phonons within about 12% of it, each scaled to it as the fourth power (or within about 20% and as the square, for the pure crystal's). So near a sharp resonance it can be far from the rate at that very frequency. Mass and bonds interfere, so their separate parts don't add up to the whole. A resonance here is a frequency at which one scattering channel's phase shift rises through an odd multiple of π/2, where that channel scatters as strongly as it can. It may be sharp or very broad, and is counted only if the shift goes on by at least 0.1π before it falls back. The shifts are found with the crystal's spectrum smoothed over about 0.2% of its highest frequency, so a resonance that needs a sharper feature of that spectrum, such as a flat band's edge, isn't counted. In 200 tests on coarser grids of frequencies and wavevectors, 96% gave the same result within 3%. In the others the lowest resonance moved by up to 60%, or was found on only one grid.", "The pure crystal was relaxed in each method, at 0 K and with no thermal expansion. HSE06's was relaxed in r²SCAN with the hybrid's change in the forces and stress added, as found in a supercell of 72 atoms.", "Its harmonic force constants come from moving each atom by ±0.02 Å, in r²SCAN in a supercell of 144 atoms. HSE06's and PBEsol's are those, plus the method's own difference from r²SCAN in 72 atoms. Each supercell has one k-point, away from Γ, and a cutoff of 420 eV. The dipoles' long-range part has VASP's Born charges in PBEsol, and the electronic permittivity in r²SCAN from our DFT code. It's multiplied by 1.03 in HSE06 and 0.92 in PBEsol, as fitted to their distant force constants.", "Its third- and fourth-order constants were fitted to the forces in small, randomly shaken supercells, in r²SCAN and in PBEsol. HSE06 has no fit of its own. It takes r²SCAN's, with the third order multiplied by 1.02, the ratio of the two methods' cubic forces in one shaken supercell.", "The conductivity is the lattice's alone, with three-phonon, four-phonon and natural isotope scattering, and is a mean over directions unless one is named. Relaxation times were summed over a mesh of 2,197 wavevectors, except in the three lowest branches, which our own script summed over 6,000 distinct ones that crowd towards Γ. There the three- and four-phonon rates are interpolated, with the three-phonon ones near Γ calculated on meshes two and four times as fine. For longer waves than were calculated, both are taken to fall as the square of the frequency. What the full solution of the Boltzmann equation adds to the relaxation times' result was taken from a mesh of 125 wavevectors, and the tunnelling between branches was added."], "known_error": "This method missed our pass mark against measurements at 300 K. For 11 impurities that give few free carriers, r²SCAN's added thermal resistivity is typically off by a factor of 1.6, either way, where the mark was 1.5. The worst three are off by 2.5 to 3, and the conductivity itself typically by 22%. Of 21 pairs of their samples that differ clearly, 15 are in the right order. A twelfth impurity gave no result. No oxide is in that check. It's much worse for dopants that give free carriers. For five in Si, 3C-SiC and GaN, the measured added resistivity is typically four times r²SCAN's, and can be far more, probably because the carriers' own scattering is left out. So these values aren't those of a crystal with that many free carriers. The change in the force constants is cut off beyond the nearest atoms, in every method alike. Against r²SCAN's own forces for a frozen sound wave, on ten dopants, that put the bonds' part of the scattering off by about 10% in the middle of the acoustic band, and by a typical factor of 1.5 (2.7 at worst) at the lowest frequencies tested, either way. Against published calculations of 12 defects, r²SCAN's added resistivity is within 40% for nine. For three shallow dopants it's about two to four times smaller than theirs, which we haven't explained."}, "results": {"r²SCAN": {"mean_conductivity_at_300_K_without_free_carriers_W_per_m_K": {"pure": 13.1, "1e17 per cm³": 13.1, "1e18 per cm³": 13.1, "1e19 per cm³": 13.0, "1e20 per cm³": 12.7, "1e21 per cm³": 10.4}, "defects_per_cm3_that_lower_it_by": {"a tenth": 3.8e+20, "half": "over 1e21"}, "with_1e20_defects_per_cm3": {"fall_at_300_K_percent": 3.1, "added_thermal_resistivity_at_300_K_m_K_per_kW": 2.4, "conductivity_at_300_K_with_part_of_the_scattering_W_per_m_K": {"the change of mass alone": 13.1, "the change of the bonds alone": 12.7}, "other_conductivities_W_per_m_K": {"along a, at 300 K": {"pure": 13.1, "with_defects": 12.7}, "along b, at 300 K": {"pure": 14.9, "with_defects": 14.5}, "across a and b, at 300 K": {"pure": 11.2, "with_defects": 10.9}, "at 200 K": {"pure": 21.7, "with_defects": 20.6}, "at 400 K": {"pure": 9.51, "with_defects": 9.32}, "at 600 K": {"pure": 6.32, "with_defects": 6.24}, "with boundaries that limit free paths to 20 nm, at 300 K": {"pure": 5.41, "with_defects": 5.25}, "with boundaries that limit free paths to 100 nm, at 300 K": {"pure": 8.42, "with_defects": 8.13}, "with boundaries that limit free paths to 1000 nm, at 300 K": {"pure": 11.4, "with_defects": 11.0}}, "below_which_half_of_the_heat_is_carried_by_relaxation_times_at_300_K": {"frequency_THz": {"pure": 2.3}, "free_path_nm": {"pure": 41}}, "mean_scattering_rates_of_phonons_at_300_K_per_ns": {"1.5 THz": {"by_the_defects": 0.44, "by_their_mass_alone": 0.0052, "by_their_bonds_alone": 0.46, "in_the_pure_crystal": 40}, "2 THz": {"by_the_defects": 1.3, "by_their_mass_alone": 0.02, "by_their_bonds_alone": 1.4, "in_the_pure_crystal": 61}, "3 THz": {"by_the_defects": 6.4, "by_their_mass_alone": 0.18, "by_their_bonds_alone": 6.9, "in_the_pure_crystal": 120}, "4 THz": {"by_the_defects": 16, "by_their_mass_alone": 0.6, "by_their_bonds_alone": 15, "in_the_pure_crystal": 180}, "6 THz": {"by_the_defects": 21, "by_their_mass_alone": 0.8, "by_their_bonds_alone": 23, "in_the_pure_crystal": 330}, "8 THz": {"by_the_defects": 46, "by_their_mass_alone": 0.34, "by_their_bonds_alone": 47, "in_the_pure_crystal": 670}}}, "lowest_resonance": "none up to 8.4 THz, below which over 90% of the pure crystal's heat is carried", "the_guest's_neighbours": [{"to": "2 O", "distance_Å": 2.15, "stretching_constant_eV_per_Å2": 6.3}, {"to": "1 O", "distance_Å": 2.22, "stretching_constant_eV_per_Å2": 4.5}, {"to": "1 O", "distance_Å": 2.25, "stretching_constant_eV_per_Å2": 3.2}, {"to": "1 O", "distance_Å": 2.28, "stretching_constant_eV_per_Å2": 3.0}, {"to": "1 O", "distance_Å": 2.3, "stretching_constant_eV_per_Å2": 1.7}, {"to": "1 O", "distance_Å": 2.32, "stretching_constant_eV_per_Å2": 1.9}], "Hf's_neighbours_in_the_pure_crystal": [{"to": "1 O", "distance_Å": 2.03, "stretching_constant_eV_per_Å2": 7.6}, {"to": "1 O", "distance_Å": 2.04, "stretching_constant_eV_per_Å2": 6.7}, {"to": "2 O", "distance_Å": 2.13, "stretching_constant_eV_per_Å2": 4.0}, {"to": "1 O", "distance_Å": 2.15, "stretching_constant_eV_per_Å2": 3.6}, {"to": "1 O", "distance_Å": 2.22, "stretching_constant_eV_per_Å2": 0.2}, {"to": "1 O", "distance_Å": 2.24, "stretching_constant_eV_per_Å2": 1.1}], "principal_stiffnesses_against_moving_that_atom_alone_eV_per_Å2": {"Er": [18.3, 20.5, 21.4], "Hf in the pure crystal": [23.6, 24.7, 25.1]}}, "HSE06": {"mean_conductivity_at_300_K_without_free_carriers_W_per_m_K": {"pure": 13.0, "1e17 per cm³": 13.0, "1e18 per cm³": 13.0, "1e19 per cm³": 13.0, "1e20 per cm³": 12.7, "1e21 per cm³": 10.5}, "defects_per_cm3_that_lower_it_by": {"a tenth": 4.1e+20, "half": "over 1e21"}, "with_1e20_defects_per_cm3": {"fall_at_300_K_percent": 2.9, "added_thermal_resistivity_at_300_K_m_K_per_kW": 2.3, "conductivity_at_300_K_with_part_of_the_scattering_W_per_m_K": {"the change of mass alone": 13.0, "the change of the bonds alone": 12.7}, "other_conductivities_W_per_m_K": {"along a, at 300 K": {"pure": 13.2, "with_defects": 12.8}, "along b, at 300 K": {"pure": 14.6, "with_defects": 14.2}, "across a and b, at 300 K": {"pure": 11.4, "with_defects": 11.0}, "at 200 K": {"pure": 21.7, "with_defects": 20.6}, "at 400 K": {"pure": 9.49, "with_defects": 9.31}, "at 600 K": {"pure": 6.31, "with_defects": 6.24}, "with boundaries that limit free paths to 20 nm, at 300 K": {"pure": 5.4, "with_defects": 5.25}, "with boundaries that limit free paths to 100 nm, at 300 K": {"pure": 8.4, "with_defects": 8.12}, "with boundaries that limit free paths to 1000 nm, at 300 K": {"pure": 11.3, "with_defects": 11.0}}, "below_which_half_of_the_heat_is_carried_by_relaxation_times_at_300_K": {"frequency_THz": {"pure": 2.3}, "free_path_nm": {"pure": 41}}, "mean_scattering_rates_of_phonons_at_300_K_per_ns": {"1.5 THz": {"by_the_defects": 0.37, "by_their_mass_alone": 0.0051, "by_their_bonds_alone": 0.39, "in_the_pure_crystal": 40}, "2 THz": {"by_the_defects": 1.1, "by_their_mass_alone": 0.019, "by_their_bonds_alone": 1.2, "in_the_pure_crystal": 61}, "3 THz": {"by_the_defects": 6.1, "by_their_mass_alone": 0.17, "by_their_bonds_alone": 6.5, "in_the_pure_crystal": 120}, "4 THz": {"by_the_defects": 15, "by_their_mass_alone": 0.6, "by_their_bonds_alone": 15, "in_the_pure_crystal": 190}, "6 THz": {"by_the_defects": 19, "by_their_mass_alone": 0.78, "by_their_bonds_alone": 22, "in_the_pure_crystal": 330}, "8 THz": {"by_the_defects": 48, "by_their_mass_alone": 0.43, "by_their_bonds_alone": 48, "in_the_pure_crystal": 670}}}, "lowest_resonance": "none up to 8.5 THz, below which over 90% of the pure crystal's heat is carried", "the_guest's_neighbours": [{"to": "2 O", "distance_Å": 2.14, "stretching_constant_eV_per_Å2": 6.3}, {"to": "1 O", "distance_Å": 2.22, "stretching_constant_eV_per_Å2": 4.5}, {"to": "1 O", "distance_Å": 2.24, "stretching_constant_eV_per_Å2": 3.3}, {"to": "1 O", "distance_Å": 2.27, "stretching_constant_eV_per_Å2": 3.1}, {"to": "1 O", "distance_Å": 2.3, "stretching_constant_eV_per_Å2": 1.4}, {"to": "1 O", "distance_Å": 2.32, "stretching_constant_eV_per_Å2": 1.7}], "Hf's_neighbours_in_the_pure_crystal": [{"to": "1 O", "distance_Å": 2.03, "stretching_constant_eV_per_Å2": 7.2}, {"to": "1 O", "distance_Å": 2.04, "stretching_constant_eV_per_Å2": 6.5}, {"to": "2 O", "distance_Å": 2.12, "stretching_constant_eV_per_Å2": 4.0}, {"to": "1 O", "distance_Å": 2.15, "stretching_constant_eV_per_Å2": 3.6}, {"to": "1 O", "distance_Å": 2.22, "stretching_constant_eV_per_Å2": -0.2}, {"to": "1 O", "distance_Å": 2.23, "stretching_constant_eV_per_Å2": 1.0}], "principal_stiffnesses_against_moving_that_atom_alone_eV_per_Å2": {"Er": [18.6, 20.7, 21.8], "Hf in the pure crystal": [24.0, 25.2, 25.5]}}, "PBEsol": {"mean_conductivity_at_300_K_without_free_carriers_W_per_m_K": {"pure": 13.2, "1e17 per cm³": 13.2, "1e18 per cm³": 13.2, "1e19 per cm³": 13.2, "1e20 per cm³": 12.8, "1e21 per cm³": 10.5}, "defects_per_cm3_that_lower_it_by": {"a tenth": 3.8e+20, "half": "over 1e21"}, "with_1e20_defects_per_cm3": {"fall_at_300_K_percent": 3.1, "added_thermal_resistivity_at_300_K_m_K_per_kW": 2.4, "conductivity_at_300_K_with_part_of_the_scattering_W_per_m_K": {"the change of mass alone": 13.2, "the change of the bonds alone": 12.8}, "other_conductivities_W_per_m_K": {"along a, at 300 K": {"pure": 13.0, "with_defects": 12.6}, "along b, at 300 K": {"pure": 15.4, "with_defects": 14.9}, "across a and b, at 300 K": {"pure": 11.3, "with_defects": 10.9}, "at 200 K": {"pure": 22.2, "with_defects": 21.0}, "at 400 K": {"pure": 9.56, "with_defects": 9.36}, "at 600 K": {"pure": 6.33, "with_defects": 6.26}, "with boundaries that limit free paths to 20 nm, at 300 K": {"pure": 5.37, "with_defects": 5.21}, "with boundaries that limit free paths to 100 nm, at 300 K": {"pure": 8.44, "with_defects": 8.15}, "with boundaries that limit free paths to 1000 nm, at 300 K": {"pure": 11.4, "with_defects": 11.0}}, "below_which_half_of_the_heat_is_carried_by_relaxation_times_at_300_K": {"frequency_THz": {"pure": 2.3}, "free_path_nm": {"pure": 42}}, "mean_scattering_rates_of_phonons_at_300_K_per_ns": {"1.5 THz": {"by_the_defects": 0.49, "by_their_mass_alone": 0.0055, "by_their_bonds_alone": 0.51, "in_the_pure_crystal": 40}, "2 THz": {"by_the_defects": 1.5, "by_their_mass_alone": 0.021, "by_their_bonds_alone": 1.6, "in_the_pure_crystal": 60}, "3 THz": {"by_the_defects": 6.3, "by_their_mass_alone": 0.18, "by_their_bonds_alone": 6.8, "in_the_pure_crystal": 120}, "4 THz": {"by_the_defects": 15, "by_their_mass_alone": 0.59, "by_their_bonds_alone": 15, "in_the_pure_crystal": 180}, "6 THz": {"by_the_defects": 22, "by_their_mass_alone": 0.81, "by_their_bonds_alone": 24, "in_the_pure_crystal": 320}, "8 THz": {"by_the_defects": 39, "by_their_mass_alone": 0.23, "by_their_bonds_alone": 40, "in_the_pure_crystal": 670}}}, "lowest_resonance": "none up to 7.9 THz, below which over 90% of the pure crystal's heat is carried", "the_guest's_neighbours": [{"to": "2 O", "distance_Å": 2.14, "stretching_constant_eV_per_Å2": 6.4}, {"to": "1 O", "distance_Å": 2.21, "stretching_constant_eV_per_Å2": 4.8}, {"to": "1 O", "distance_Å": 2.24, "stretching_constant_eV_per_Å2": 3.3}, {"to": "1 O", "distance_Å": 2.27, "stretching_constant_eV_per_Å2": 3.1}, {"to": "1 O", "distance_Å": 2.29, "stretching_constant_eV_per_Å2": 1.9}, {"to": "1 O", "distance_Å": 2.3, "stretching_constant_eV_per_Å2": 2.2}], "Hf's_neighbours_in_the_pure_crystal": [{"to": "1 O", "distance_Å": 2.03, "stretching_constant_eV_per_Å2": 7.2}, {"to": "1 O", "distance_Å": 2.04, "stretching_constant_eV_per_Å2": 6.7}, {"to": "2 O", "distance_Å": 2.13, "stretching_constant_eV_per_Å2": 4.1}, {"to": "1 O", "distance_Å": 2.15, "stretching_constant_eV_per_Å2": 3.5}, {"to": "1 O", "distance_Å": 2.22, "stretching_constant_eV_per_Å2": 0.3}, {"to": "1 O", "distance_Å": 2.22, "stretching_constant_eV_per_Å2": 1.7}], "principal_stiffnesses_against_moving_that_atom_alone_eV_per_Å2": {"Er": [18.2, 20.3, 21.2], "Hf in the pure crystal": [23.0, 24.4, 24.5]}}}, "agreement": "At 300 K, 1e20 of these defects per cm³ lower the mean conductivity by 3.1% in r²SCAN, 2.9% in HSE06 and 3.1% in PBEsol. So the methods agree closely on the added resistivity, whose largest value is 1.07 times the smallest. Beside that of the Hf that it replaces, the guest's mean stiffness is 18% lower in r²SCAN, 18% lower in HSE06 and 17% lower in PBEsol. In every method the change of the bonds alone scatters more than that of mass. None of them has a resonance in the range that was searched.", "structure": {"host": {"cell_in_Å": {"r²SCAN": {"a": 5.09, "b": 5.158, "c": 5.266, "β": 99.473}, "HSE06": {"a": 5.091, "b": 5.147, "c": 5.263, "β": 99.523}, "PBEsol": {"a": 5.075, "b": 5.156, "c": 5.243, "β": 99.625}}, "sites_in_r²SCAN": [["Hf", "4e", 0.2237, 0.0417, 0.2922], ["O", "4e", 0.0523, 0.7422, 0.5209], ["O", "4e", 0.4295, 0.1655, 0.6568]], "starting_structure": "a measured one from the Crystallography Open Database"}, "the_guest's_place_in_r²SCAN_as_fractions_of_the_cell": [0.222, 0.036, 0.29], "nearby_atoms_in_r²SCAN_in_Å_from_the_guest_with_x_along_a_and_y_in_the_plane_of_a_and_b": [["Er", 0.0, 0.0, 0.0], ["O", 1.84, -1.06, 0.31], ["O", 1.19, 1.64, -0.72], ["O", -0.69, -1.51, -1.47], ["O", 0.76, 0.68, 2.01], ["O", -1.64, 1.19, 1.05], ["O", -1.14, -1.58, 1.23], ["O", -1.18, 1.1, -1.67], ["Hf", 2.46, -0.41, 2.17], ["Hf", -2.21, -2.56, -0.43], ["Hf", 0.44, 2.18, -2.58], ["Hf", -0.43, 2.16, 2.61], ["Hf", -2.19, 2.59, -0.42], ["Hf", -2.63, -0.4, 2.17]]}, "notes": {"on all the methods": ["These values are for this defect alone, spread at random, with no clusters or precipitates. The higher concentrations may be far more than the crystal can dissolve.", "A charged defect comes with free carriers or with other defects that balance its charge, and their own scattering is left out, as is any heat that carriers conduct. For a shallow dopant, the free carriers can scatter more than the dopant does.", "The charge's pull on the ions is included only within the supercell. In 16 tests in r²SCAN, carrying it on to 11 Å by Coulomb's law typically raised the added resistivity by about 10% (from −4 to +21%), so it's probably a little low here, unless other charges screen that pull. The rates at the lowest frequencies typically rose by half, and at most nearly threefold, while some others fell. In 56 more tests it moved the lowest resonance by over 10% in about a tenth, and at most by a factor of two.", "The 4f electrons of Er are held in the core, as many as Er³⁺ has.", "Spin–orbit coupling is left out.", "In r²SCAN, the added resistivity at 1e20 per cm³ changes by 0.7% without the finest mesh of wavevectors, by relaxation times, and by 3% if the second neighbours' own force constants come from the strain alone.", "One of the pure crystal's shear moduli can be found from its long waves in two ways, which elasticity requires to agree. As speeds of sound, they differ by 9% in r²SCAN, probably from errors in the supercell's most distant force constants. ", "The fit of r²SCAN's third-order constants leaves 9.4% of the cubic forces unexplained, against 3 to 6% in most of our crystals, so the pure crystal's scattering is less sure.", "The pure crystal's own force constants and scattering rates were calculated once beforehand, in 731 core-hours, which the runs below leave out.", "VASP prints its BRMIX warning once in a charged cell's first, rough run, since that starts from neutral atoms' density. That one is harmless."]}, "run_times": ["r²SCAN relaxation in VASP (72 atoms): 536 s on 16 vCPUs (Intel Xeon).", "r²SCAN force constants in VASP, 3 runs (72 atoms): 1,545 to 2,201 s each on 16 vCPUs (AMD EPYC).", "the change in the force constants, and the supercell's stability, 4 runs: 2 s each on 4 vCPUs (AMD EPYC, Intel Xeon).", "r²SCAN relaxation in VASP (144 atoms): 1,127 s on 32 vCPUs (AMD EPYC).", "r²SCAN force constants in VASP, 4 runs (144 atoms): 1,962 to 2,995 s each on 32 vCPUs (AMD EPYC, Intel Xeon).", "the T-matrix, and the Boltzmann equation in phono3py, 3 runs: 174 to 179 s each on 16 vCPUs (AMD EPYC, Intel Xeon).", "the scattering's phase shifts, for any resonances, 3 runs: 49 to 80 s each on 16 vCPUs (AMD EPYC, Intel Xeon).", "HSE06 relaxation in VASP (72 atoms): 6,153 s on 16 vCPUs (AMD EPYC).", "HSE06 force constants in VASP, 8 runs (72 atoms): 13,408 to 16,993 s each on 16 vCPUs (AMD EPYC, Intel Xeon).", "PBEsol relaxation in VASP (72 atoms): 108 s on 16 vCPUs (AMD EPYC).", "PBEsol force constants in VASP (72 atoms): 1,650 s on 16 vCPUs (AMD EPYC)."]}